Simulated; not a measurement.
{"film": "amorphous In–Al–Zn oxide (In:Al:Zn = 3:1:2)", "atoms_in_a_cell": {"In": 33, "Al": 11, "Zn": 22, "O": 88}, "method": "Plane-wave PAW calculations in our DFT code, on periodic amorphous cells of 52 to 72 metal atoms, which a learned potential quenched and r²SCAN relaxed. The other methods are single points there, and the nuclei are at rest. DD-PBE0 has 1/ε∞ of exact exchange, and HISS is a double range-separated hybrid. DD-RSH-CAM has Thomas and Fermi's range here, counting any filled outer d shells, which isn't fitted to ε(q) as the published method's is. In the gaps that share is 0.274 and that range 1.27 Å⁻¹, while for ε∞ DD-PBE0's share is 1.11 over r²SCAN's ε∞ of the cell. The structures are from the one k-point (¼, ¼, ¼), and the levels and masses from a 2×2×2 mesh that includes Γ. Permittivities are by perturbation theory, with the field on a shifted 2×2×2 mesh in r²SCAN, and at that one k-point in DD-PBE0, which lowered a hybrid's ε∞ by 1% in a cell of InGaZnO₄. The middle of the smooth cutoff is at 540 eV, or 510 in the hybrids and 570 in TASK, and the ageing's trials were at 330.", "film's_making": "The film is modelled by 6 cubic and periodic cells of 154 atoms, with no surface and no hydrogen of their own. They're fully oxidised (In at +3, Al at +3, Zn at +2), so no cation dopes them, and they have no carriers. A learned potential cooled each from a melt, at 30 K/ps from 1,900 to 700 K, at no pressure. Its cations began mixed at random, and cells so small can't show whether they would separate. r²SCAN relaxed the cells to zero pressure, though a cube keeps a shear stress, mostly of 1 to 2 GPa, and aged them: it put a vacancy (neutral, and +2) or a proton at each O, or a hydride beside each metal atom, relaxed, undid that and relaxed again, and kept forms that were over 0.04 eV lower with no O–O or metal–metal bond. A wider search can still find lower ones. A sputtered or ALD film isn't made so, and its structure may differ.", "definitions": "The gap is from the highest filled level to the lowest empty one. The former is a localised tail state, so it isn't a Tauc gap. An edge's zero is the electrostatic potential within 0.5 Å of the O nuclei, less the free atom's, as a mean. It depends on the PAW datasets, so only changes between films in one method mean anything. Those aren't band offsets, since the zero moves with O's neighbours, as a core level does. The mass is the mean of three at the conduction band's minimum, with no carriers. The ions' part is harmonic and at fixed strain, and one soft mode can raise it greatly, so a film's is its cells' median. A metal atom is bonded to each O within 2.65 Å for In, 2.35 Å for Al and 2.5 Å for Zn. The number of atoms that a state is spread over is the inverse of the sum of their shares' squares. Bragg strength is the mean of the three largest |⟨exp(ik·r)⟩|², and crystal-like atoms are counted by Steinhardt's q₆, each for the more ordered of the cations and the anions. A cell that passed 0.35 or 25% was dropped.", "known_errors": "The following tests are of the same methods in amorphous In–Ga–Zn oxides, and not in this film. In one cell of InGaZnO₄, Γ alone gave gaps within 0.05 eV (1.1%) of this mesh's in r²SCAN, TASK, HSE06, PBE0, DD-RSH-CAM and G₀W₀, and finer meshes raised r²SCAN's ε∞ by 0.4%. G₀W₀'s gap there, at Γ, was 21% wider from HSE06 than from r²SCAN. Before any ageing, eight cells of InGaZnO₄ that were three times as large had mean gaps at Γ 11 ± 4% narrower in r²SCAN and 7 ± 2% in HSE06 than eight of 168 atoms (with standard errors). So the gap isn't converged in size, probably since a larger cell holds a deeper tail state. In r²SCAN those cells were 1.3 ± 0.8% denser, and their mean bonds 0.1 to 0.2% longer. For ten cells drawn at random across the films, r²SCAN in VASP (at 600 eV, with its own PAW datasets) gave gaps at Γ 1.2 to 2.7% narrower than our DFT code's, and pressures of 0.8 to 1.1 GPa, which our DFT code's stiffnesses turn into 0.8 to 1.2% more volume. With harder datasets, at 750 eV and Γ alone, one of them had −0.6 GPa.", "lab_check": "Measured amorphous oxides with Sn, Si or Mg were compared with the nearest of our films, or with a mean of two. Films with W, Al, Hf or any other added cation weren't checked, nor were any masses, edges or permittivities. Four densities, of In–Si and In–Sn oxides, were 7.2% off in r²SCAN (root mean square), and their changes by 60% of the measured ones, which misses our bars of 5 and 50%. In–Si's three were 5 to 9% too high and In–Sn's 4% too low, but they were measured in different ways. With no bar set, ours were 16 and 21% denser than an ALD Sn–Zn oxide and SnO₂ from solution. The peaks of nine In–O, Sn–O and Zn–O bond lengths were 0.8% off (root mean square), within our bar of 2%. Against six measured gaps of oxides with Sn or Mg, HSE06's were 17 to 45% too narrow (31% on average), which misses our bar of 15%, r²SCAN's 63% and TASK's 36%, while DD-RSH-CAM's were on average 18% too wide. HISS's and DD-PBE0's were 12 and 15% off, either way (root mean squares). No method gave the changes from film to film better than guessing none, though the papers' ways of reading a gap differ by about as much as their films do. A measured gap is an extrapolated onset, which leaves out the tail states that set these.", "cell": 3, "structure_in_r²SCAN": {"cube's_side_Å": 12.5722, "positions_Å": ["In 8.748 3.334 2.665", "In 2.914 0.076 1.884", "In 0.118 7.521 9.406", "In 11.397 5.047 2.994", "In 11.165 1.194 3.111", "In 10.386 0.635 0.170", "In 1.786 8.268 11.932", "In 1.750 4.100 4.601", "In 11.509 0.769 9.648", "In 5.929 0.842 7.066", "In 8.677 10.919 8.074", "In 6.217 8.462 2.683", "In 7.893 9.404 5.267", "In 6.604 6.559 10.751", "In 8.806 7.120 7.259", "In 4.802 10.745 0.179", "In 4.186 6.099 3.955", "In 10.025 8.499 3.356", "In 8.212 12.503 4.350", "In 5.348 6.925 7.285", "In 8.705 3.402 11.227", "In 10.454 4.056 8.507", "In 10.870 9.890 10.935", "In 1.040 3.947 9.590", "In 0.676 7.995 4.417", "In 7.802 5.826 4.474", "In 6.816 0.923 1.364", "In 7.862 8.588 0.074", "In 4.872 11.498 4.060", "In 1.136 11.574 11.512", "In 6.213 3.960 0.244", "In 0.039 10.744 2.295", "In 4.671 3.721 9.959", "Al 0.544 10.872 8.093", "Al 3.388 6.650 10.030", "Al 3.260 0.958 9.623", "Al 3.223 9.204 8.526", "Al 5.934 9.974 9.974", "Al 4.300 6.629 0.706", "Al 12.157 5.987 6.800", "Al 11.417 9.233 6.755", "Al 1.460 0.640 4.726", "Al 4.474 3.849 6.480", "Al 11.533 11.411 5.111", "Zn 2.813 9.194 2.067", "Zn 9.577 6.536 10.377", "Zn 11.910 5.262 11.843", "Zn 5.798 2.497 3.979", "Zn 9.036 6.025 1.102", "Zn 6.318 0.721 10.655", "Zn 11.641 3.116 5.447", "Zn 3.171 11.793 6.914", "Zn 7.227 4.575 8.412", "Zn 1.680 6.016 2.151", "Zn 3.792 1.613 12.198", "Zn 5.638 9.918 6.914", "Zn 8.222 3.306 5.968", "Zn 11.943 7.574 1.309", "Zn 0.685 2.866 1.013", "Zn 8.657 1.326 9.166", "Zn 3.748 3.393 1.965", "Zn 8.176 11.301 11.483", "Zn 9.332 10.847 1.670", "Zn 2.325 1.932 7.253", "Zn 9.773 1.091 6.571", "Zn 2.544 4.645 12.090", "O 11.216 9.283 1.783", "O 6.610 8.637 10.919", "O 5.968 9.661 4.375", "O 2.113 6.414 4.123", "O 4.806 0.263 0.707", "O 10.513 5.888 7.441", "O 8.330 7.874 2.054", "O 8.566 3.270 9.020", "O 3.561 7.075 11.737", "O 7.006 0.511 8.826", "O 0.639 2.216 4.578", "O 8.369 4.074 0.684", "O 7.987 11.270 6.119", "O 0.794 3.858 11.804", "O 2.929 9.870 0.076", "O 7.045 1.997 12.026", "O 2.182 10.380 7.755", "O 1.653 0.353 6.420", "O 12.488 4.895 5.455", "O 4.234 9.890 9.737", "O 5.190 2.379 5.792", "O 8.027 6.329 9.083", "O 2.897 4.958 10.056", "O 7.836 5.187 6.522", "O 11.097 5.869 0.930", "O 6.125 6.624 3.653", "O 6.370 9.700 1.048", "O 11.981 11.053 6.745", "O 9.273 5.378 2.994", "O 4.225 3.566 12.092", "O 8.738 10.462 3.491", "O 2.334 7.872 9.325", "O 2.734 0.208 11.122", "O 4.687 5.540 5.947", "O 7.392 3.711 4.204", "O 2.711 3.623 6.472", "O 0.376 5.615 8.363", "O 4.972 11.633 6.139", "O 3.985 10.810 2.334", "O 10.795 7.930 10.225", "O 3.722 4.041 3.782", "O 8.445 6.715 11.944", "O 7.849 1.384 6.037", "O 9.301 10.891 10.002", "O 12.372 7.691 6.314", "O 6.295 0.372 3.471", "O 2.507 2.080 1.229", "O 4.184 8.629 7.161", "O 9.677 9.120 7.186", "O 6.638 4.416 10.680", "O 3.006 0.348 3.934", "O 11.581 12.086 11.435", "O 11.507 2.088 1.201", "O 4.987 6.563 9.311", "O 0.589 12.116 9.303", "O 6.955 8.057 6.702", "O 4.698 1.677 10.344", "O 11.998 2.730 8.993", "O 8.935 7.589 4.937", "O 9.808 1.591 10.890", "O 11.691 7.081 3.384", "O 10.375 4.735 10.621", "O 3.934 0.611 8.039", "O 2.307 2.368 9.167", "O 5.384 3.911 8.035", "O 0.371 9.650 11.269", "O 12.274 9.320 8.405", "O 10.905 12.022 1.945", "O 10.003 0.233 8.231", "O 1.177 11.918 1.048", "O 11.272 9.664 4.830", "O 8.756 1.278 2.689", "O 6.211 11.334 11.155", "O 10.161 3.003 6.620", "O 3.259 5.294 1.258", "O 8.417 12.336 0.525", "O 0.671 6.593 11.202", "O 0.163 12.164 4.026", "O 5.890 6.088 0.279", "O 10.661 3.159 3.704", "O 10.352 0.166 4.925", "O 5.736 2.794 1.996", "O 1.450 9.598 3.423", "O 4.211 7.714 2.116", "O 6.739 10.229 8.460", "O 9.378 9.949 12.469", "O 1.311 7.697 1.328", "O 0.758 4.343 2.528"], "greatest_shear_stress_from_being_held_cubic_GPa": 1.4}, "network_in_r²SCAN": {"percent_of_atoms_by_their_number_of_bonds": {"In": {"4": 3, "5": 67, "6": 30}, "Al": {"4": 91, "5": 9}, "Zn": {"4": 73, "5": 27}, "O": {"2": 1, "3": 44, "4": 52, "5": 2}}, "bonds'_quartiles_Å": {"In–O": [2.101, 2.149, 2.215], "Al–O": [1.757, 1.772, 1.788], "Zn–O": [1.95, 1.994, 2.06]}, "percent_of_linked_polyhedra_that_share": {"a corner": 80, "an edge": 19, "a face": 1}, "radius_of_a_cell's_widest_void_to_the_nuclei_Å": 2.6, "Bragg_strength": 0.17, "percent_of_crystal-like_atoms": 0, "mean_Bader_charges_e": {"In": 1.93, "Al": 2.57, "Zn": 1.3, "O": -1.37}}, "edge_states_in_HSE06": {"highest_filled": {"atoms_that_it_is_spread_over": 11, "percent_on": {"In": 3, "Al": 0, "Zn": 10, "O": 87}}, "lowest_empty": {"atoms_that_it_is_spread_over": 133, "percent_on": {"In": 33, "Al": 3, "Zn": 14, "O": 51}}}, "warnings_on_these_values": ["permittivities: soft_polar_mode", "DD-PBE0's ε∞: coarse_field_mesh"], "values": {"gap, in eV": {"r²SCAN": 1.38, "TASK": 2.31, "HSE06": 2.44, "HISS": 3.37, "DD-PBE0": 3.37, "DD-RSH-CAM": 4.16}, "valence edge against a reference at the O atoms, in eV": {"r²SCAN": -10.37, "TASK": -10.9, "HSE06": -11.18, "HISS": -12.22, "DD-PBE0": -11.77, "DD-RSH-CAM": -12.59}, "conduction edge against a reference at the O atoms, in eV": {"r²SCAN": -9.0, "TASK": -8.6, "HSE06": -8.74, "HISS": -8.85, "DD-PBE0": -8.4, "DD-RSH-CAM": -8.44}, "electron's effective mass, in m₀": {"r²SCAN": 0.241, "TASK": 0.298, "HSE06": 0.264}, "optical permittivity ε∞": {"r²SCAN": 4.06, "DD-PBE0": 3.62}, "ions' part of the static permittivity": {"r²SCAN": 9.2}, "density, in g/cm³": {"r²SCAN": 5.79}, "mean In–O bond, in Å": {"r²SCAN": 2.17}, "mean Al–O bond, in Å": {"r²SCAN": 1.78}, "mean Zn–O bond, in Å": {"r²SCAN": 2.017}, "mean number of bonds of In": {"r²SCAN": 5.27}, "mean number of bonds of Al": {"r²SCAN": 4.09}, "mean number of bonds of Zn": {"r²SCAN": 4.27}, "mean number of bonds of O": {"r²SCAN": 3.56}}, "ageing_in_r²SCAN": {"trials": 330, "distinct_lower_forms_found,_summed_over_their_rounds": 0, "lower_forms_taken": 0, "each_cell's_fall_in_energy_eV": [0.0], "like_trials_afterwards_at_random_sites": 24, "falls_of_over_0.04_eV_in_those": []}, "note_on_the_runs": "A run of the ageing, or of its test, holds up to about 50 relaxations, of which only the longest gives the steps and atoms below. A figure in a warning there is one run's.", "run_times": ["anneals by molecular dynamics, and relaxations with a learned potential, and not DFT, 3 runs (154 atoms): 113 to 905 s each on one shared H100.", "r²SCAN relaxation of the atoms and the volume, in our DFT code (154 atoms): 130 s on 16 vCPUs (Intel Xeon).", "rough r²SCAN relaxations that age the cell, in our DFT code, 110 runs (153 to 155 atoms): 191 to 1,454 s each on 8 vCPUs (AMD EPYC, Intel Xeon).", "permittivities by perturbation theory, in r²SCAN and then DD-PBE0, in our DFT code (154 atoms): 76 s on one H100.", "single points in r²SCAN, TASK, HSE06, HISS, DD-PBE0, DD-RSH-CAM, with the search for lower states, in our DFT code (154 atoms): 175 s on one H100.", "effective masses by perturbation theory, in r²SCAN, TASK and HSE06, in our DFT code (154 atoms): 41 s on one H100.", "r²SCAN relaxations that test the cell's ageing, in our DFT code (153 atoms): 1,961 s on 16 vCPUs (Intel Xeon)."]}